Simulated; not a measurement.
{"formula": "Ti3PO2", "space_group": "P-3m1", "property": "relaxed structure and formation energy", "method": {"name": "r²SCAN", "program": "dft", "known_error": "On oxides and halides in our tests, it missed measured formation enthalpies by 0.07 eV per atom and volumes by 1% on average. Its competing phases and elements may have used any of our builds. Put on one zero, their energies agreed within 0.13 meV per atom in nine of ten, but about one magnetic run in fifty ended in another state."}, "notes": ["A learned potential took the relaxation's first steps, and DFT finished it. No distortion of lower symmetry was looked for, except any that an order of spins or orbitals brings, so the crystal may be unstable against one.", "The hull is built from a list of measured and predicted phases of these elements, in the same method. Most of those were relaxed by a learned potential and then loosely by DFT, which in a few left the potential's cell as it was.", "In our tests the cohesive energies of 22 transition metals missed by 0.4 eV per atom on average, and a compound carries its elements' errors in proportion.", "The states at the Fermi level are averaged over about 0.1 eV.", "A label such as Ti1 counts that element's sites, in the structure's order.", "The formation energy is relative to ω-Ti (lower in r²SCAN than its usual form), black P (measured enthalpies usually start from red P or else from white P, which lies higher) and O₂ molecules.", "Our list of phases has no other structure of this formula, so none was compared.", "Without a U, r²SCAN can turn an insulating oxide or halide with moments into a metal.", "r²SCAN can give a metal moments that are too large, or that the real one lacks, and can choose the wrong order."], "structure": {"cell": {"a": 3.187, "c": 7.95}, "sites": [["Ti", "1a", 0, 0, 0], ["Ti", "2d", "1/3", "2/3", 0.2952], ["P", "1b", 0, 0, 0.5], ["O", "2d", "1/3", "2/3", 0.8588]], "relaxed_in": "r²SCAN", "before_relaxation": {"source": "a calculated one from the Materials Project", "space_group": "P-3m1", "cell": {"a": 3.172, "c": 8.023}, "sites": [["Ti", "1a", 0, 0, 0], ["Ti", "2d", "1/3", "2/3", 0.2932], ["P", "1b", 0, 0, 0.5], ["O", "2d", "1/3", "2/3", 0.8577]]}}, "values": {"formation_energy_eV_per_atom": -1.957, "energy_above_hull_meV_per_atom": 360, "cohesive_energy_eV_per_atom": 5.81, "band_gap_eV": 0.0, "states_at_fermi_level_per_eV_per_atom": 0.49, "unenhanced_sommerfeld_coefficient_mJ_per_K2_per_mol_of_atoms": 1.15, "density_g_per_cm3": 4.91, "volume_Å3_per_atom": 11.65, "magnetic_order": "antiferromagnetic", "kind_of_order_is_decided_in_this_method": true, "net_moment_μB_per_formula_unit": 0.0, "dimensions_of_bonding": 3, "is_polar": false, "nearest_neighbours_Å": {"Ti–O": 2.16, "Ti–P": 2.46}, "neighbours": {"Ti1": "6 O at 2.16 Å [TiO₆ octahedron, angles 85 to 95°]", "Ti2": "3 O at 2.21 Å and 3 P at 2.46 Å [TiO₃P₃ octahedron, angles 81 to 93°]", "P": "6 Ti at 2.46 Å", "O": "6 Ti (3 at 2.16 and 3 at 2.21 Å)"}, "shortest_distances_of_other_pairs_Å": {"Ti–Ti": 2.98}, "lowest_mixture_of_other_formulas": [{"formula": "Ti2O3", "space_group": "R-3c", "share_of_atoms": 0.417, "formation_energy_eV_per_atom": -3.164, "structure_is_from": "the Materials Project"}, {"formula": "Ti3P2", "space_group": "Pnma", "share_of_atoms": 0.417, "formation_energy_eV_per_atom": -1.274, "structure_is_by_analogy": true}, {"formula": "TiO", "space_group": "P-62m", "share_of_atoms": 0.167, "formation_energy_eV_per_atom": -2.804, "structure_is_from": "the Materials Project"}], "energy_above_that_mixture_meV_per_atom": 360}, "notes_on_the_results": {"notes": ["Through its 6 O, Ti1 shares edges with 12 Ti, and corners with 6 Ti (Ti–O–Ti 178°). Through its 3 P and 3 O, Ti2 shares edges with 12 Ti, and corners with 6 Ti (Ti–O/P–Ti 178 to 180°).", "The relaxed crystal is itself among the listed phases, one from the Materials Project, and the Materials Project or the COD lists a sample in its space group.", "In its magnetic order, a distortion strains the crystal by up to 0.6% and shifts atoms by up to 0.01 Å, which is averaged out in the structure that is given. Before that averaging, Ti2 has 3 O (2 at 2.20 and 1 at 2.23 Å)."]}, "run_times": {"relaxation_and_ground_state": ["r²SCAN single point, 2 runs (6 atoms, spin-polarised): 16 s (144 k-points) and 39 s (576 k-points, light settings) on 4 vCPUs (AMD EPYC).", "r²SCAN single point (12 atoms, 288 k-points, spin-polarised, light settings): 50 s on 16 vCPUs (AMD EPYC).", "r²SCAN relaxation, 3 runs (spin-polarised): from 8 s (6 atoms, 576 k-points, 6 steps) to 23 s (6 atoms, 1,701 k-points, 5 steps) on 16 vCPUs (AMD EPYC), summing to 43 s.", "r²SCAN single point, 8 runs: from 5 s (6 atoms, 576 k-points, light settings) to 24 s (6 atoms, 1,944 k-points, spin-polarised) on 4 vCPUs (AMD EPYC), summing to 98 s.", "r²SCAN single point, 4 runs (12 atoms, spin-polarised): from 5 s (288 k-points, light settings) to 21 s (972 k-points) on 16 vCPUs (AMD EPYC), summing to 42 s.", "r²SCAN single point with band energies (12 atoms, 972 k-points, bands at 462 k-points, spin-polarised): 31 s on 16 vCPUs (AMD EPYC).", "Together these used 54 vCPU-minutes."]}}